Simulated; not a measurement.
{"formula": "LiInAlBr5", "space_group": "C2/c", "property": "relaxed structure and formation energy", "method": {"name": "r²SCAN+rVV10", "program": "dft"}, "notes": ["A learned potential took the relaxation's first steps, and DFT finished it. No distortion of lower symmetry was looked for, except any that an order of spins or orbitals brings, so the crystal may be unstable against one.", "The hull is built from a list of measured and predicted phases of these elements, in the same method. Most of those were relaxed by a learned potential and then loosely by DFT, which in a few left the potential's cell as it was.", "A label such as Br1 counts that element's sites, in the structure's order.", "The formation energy is relative to bcc Li, fcc In, fcc Al and solid Br₂.", "Our list of phases has no other structure of this formula, so none was compared.", "The gap of a halide in r²SCAN+rVV10 is typically 25 to 35% too narrow, by our tests."], "values": {"formation_energy_eV_per_atom": -1.239, "energy_above_hull_meV_per_atom": 33, "cohesive_energy_eV_per_atom": 3.17, "band_gap_eV": 3.64, "gap_is_direct": false, "least_direct_gap_eV": 3.67, "density_g_per_cm3": 3.73, "volume_Å3_per_atom": 30.49, "magnetic_order": "none", "dimensions_of_bonding": 3, "is_polar": false, "nearest_neighbours_Å": {"Al–Br": 2.31, "Li–Br": 2.45, "In–Br": 2.95}, "neighbours": {"Li": "6 Br (2 at 2.45, 2 at 2.93 and 2 at 3.04 Å, the nearest two 180° apart) [LiBr₆ octahedron, uneven bonds, angles 85 to 95°]", "In": "5 Br (1 at 2.95, 2 at 3.32 and 2 at 3.44 Å) [2 more Br at 3.65 Å]", "Al": "4 Br (2 at 2.31 and 2 at 2.33 Å) [AlBr₄ tetrahedron, angles 106 to 115°]", "Br1": "2 Li at 2.45 Å (139° apart) and 1 In at 2.95 Å", "Br2": "1 Al at 2.33 Å, 1 Li at 2.93 Å and 2 In at 3.32 and 3.44 Å", "Br3": "1 Al at 2.31 Å and 1 Li at 3.04 Å"}, "lowest_mixture_of_other_formulas": [{"formula": "InAlBr4", "space_group": "P2/c", "share_of_atoms": 0.75, "formation_energy_eV_per_atom": -1.118, "structure_is_from": "the Materials Project"}, {"formula": "LiBr", "space_group": "Fm-3m", "share_of_atoms": 0.25, "formation_energy_eV_per_atom": -1.736, "structure_is_from": "the Materials Project"}], "energy_above_that_mixture_meV_per_atom": 33}, "structure": {"cell": {"a": 9.402, "b": 12.125, "c": 9.18, "beta": 111.19}, "sites": [["Li", "4a", 0, 0, 0], ["In", "4e", 0, 0.3148, 0.25], ["Al", "4e", 0, 0.6727, 0.25], ["Br", "4e", 0, 0.0714, 0.25], ["Br", "8f", 0.1235, 0.2157, 0.6267], ["Br", "8f", 0.1742, 0.4299, 0.945]], "relaxed_in": "r²SCAN+rVV10", "before_relaxation": {"source": "a calculated one from the Alexandria database", "space_group": "C2/c", "cell": {"a": 9.817, "b": 12.535, "c": 9.363, "beta": 110.83}, "sites": [["Li", "4a", 0, 0, 0], ["In", "4e", 0, 0.3078, 0.25], ["Al", "4e", 0, 0.6711, 0.25], ["Br", "4e", 0, 0.0678, 0.25], ["Br", "8f", 0.1188, 0.2192, 0.6271], ["Br", "8f", 0.1675, 0.4317, 0.9369]]}}, "notes_on_the_results": {"notes": ["Through its 6 Br, Li shares edges with 2 In, and corners with 2 Li (Li–Br–Li 139°), 2 In and 4 Al. Through its 5 Br, In shares edges with 2 Li and 2 In, and corners with 2 Li and 4 Al. Through its 4 Br, Al shares corners with 4 Li and 4 In.", "No moments survive from a start with parallel spins.", "The band gap is indirect, from Γ to a point near k = (0.24, 0, −0.23). At their nearest, the two edges' k-points lie 0.19 Å⁻¹ apart. The least direct gap lies at a point near k = (0.17, 0, −0.17). Here k is in the reciprocal axes of the conventional cell."], "on_the_method": {"known_error": "On compounds with a large volume per atom in our tests, it missed measured formation enthalpies by 0.06 eV per atom and volumes by 1.7% on average. Its competing phases and elements may have used any of our builds. Put on one zero, their energies agreed within 0.13 meV per atom in nine of ten, but about one magnetic run in fifty ended in another state."}}, "run_times": {"relaxation_and_ground_state": ["The learned potential PET-MAD, first guess at the structure, which DFT may not use (16 atoms): 15 s on 4 vCPUs (AMD EPYC).", "r²SCAN+rVV10 single point (16 atoms, 3×3×3 k-mesh, spin-polarised): 12 s on 16 vCPUs (Intel Xeon).", "r²SCAN+rVV10 relaxation, 2 runs (16 atoms): 10 s (84 k-points, 2 steps) and 12 s (3×3×3 k-mesh, 8 steps) on 16 vCPUs (Intel Xeon).", "r²SCAN+rVV10 single point with band energies, 2 runs (16 atoms, 3×3×3 k-mesh): 6 s (bands at 16 k-points) and 12 s (bands at 56 k-points) on 16 vCPUs (Intel Xeon).", "Together these used 15 vCPU-minutes."]}}